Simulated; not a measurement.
{"formula": "Hf4CuGa", "space_group": "P4/mcc", "property": "optical response and colour of a metal", "method": {"name": "r²SCAN", "program": "dft", "known_error": "In our tests on 21 metals, its reflectance near 633 nm missed the measured one by 4 percentage points in the median, but by 19 to 28 in copper, TiN and AuAl₂, and in an earlier test by 38 in VN."}, "notes": ["The spectrum is that of independent particles, without local fields or spin–orbit coupling. The free electrons' damping isn't calculated, but taken as 0.1 eV. The transitions between bands are smeared by 0.1 eV, and their lifetimes, which would smooth peaks and dips, are left out.", "A reflectance is a flat surface's at normal incidence, and the colour is that of its mirror reflection in daylight. They and ε are means over polarisations. The film is free-standing and has that mean ε, and the sunlight is AM1.5G. The sphere is far smaller than the wavelength, and a value for a range is a mean over photon energy.", "The lowest plasmon is taken as the first energy at which ε₁ rises through zero with an ε₂ under 2, or under 5 if that zero is sharp. The strongest peak of energy loss can lie far higher. Over 8 eV ε₁ often grazes zero, so the plasmon can be many eV wide, and another zero could have counted. Its energy hasn't been tested against measurement."], "values": {"unscreened_plasma_energy_of_free_electrons_eV": 3.23, "least_unscreened_plasma_energy_over_polarisations_eV": 2.36, "polarisation_of_plasmon_and_onset": "along c", "lowest_plasmon_eV": 16.33, "interband_onset_eV": null, "reflectance_percent": {"450 nm": 46, "550 nm": 50, "633 nm": 55, "650 nm": 56}, "permittivity_at_633_nm": {"ε1": -2.8, "ε2": 15}, "interband_ε2": {"0.5 eV": 98, "0.75 eV": 59, "1 eV": 34, "1.25 eV": 24, "1.5 eV": 20, "2 eV": 15, "3 eV": 11, "5 eV": 7.8}, "plasmonic_quality_−ε1/ε2_at_633_nm": 0.18, "colour_CIELAB": {"L*": 76, "a*": 1, "b*": 5, "C*": 5}, "sunlight_absorbed_by_an_opaque_piece_percent": 40, "daylight_through_a_10_nm_film_percent": 31, "width_of_hyperbolic_range_eV": 0.0, "absorption_of_a_small_sphere_in_water_um2_per_um3": {"400 to 700 nm": 20, "700 to 1350 nm": 5.9}, "mean_interband_ε2_from_800_to_2500_nm": 43}, "structure": {"cell": {"a": 6.595, "c": 5.261}, "sites": [["Hf", "8m", 0.1529, 0.3392, 0], ["Cu", "2a", 0, 0, 0.25], ["Ga", "2c", 0.5, 0.5, 0.25]], "relaxed_in": "r²SCAN", "starting_structure": "a calculated one from the Alexandria database"}, "ground_state": {"method": "r²SCAN", "program": "dft", "energy_above_hull_meV_per_atom": 45, "magnetic_order": "none"}, "notes_on_the_results": {"notes": ["The free electrons' plasma energy is 3.23 eV (2.4 across c and 4.5 along c). The plasmon is given for light polarised along c, where the crystal conducts best. That polarisation's ε₁ first rises through zero at 2.60 eV, but with an ε₂ of 9.6 that is too damped to count as a plasmon. The lowest zero that is sharp, or has little loss, is the plasmon at 16.33 eV.", "Up to 8 eV, the mean ε₂ of the transitions between bands has a local peak of 8.7 at 6.3 eV. For light polarised along c, the ε₂ of the transitions between bands is already over 1 at 0.3 eV, the lowest energy that is looked at, so no onset is given. A clear window, in which it stays under 1 just above the plasmon, is looked for only where the plasmon lies under 5 eV.", "At 633 nm, depending on the polarisation, it reflects 52% across c and 60% along c, a contrast of 8 points.", "The absorption of a small sphere of it in water has no strong, clear peak between 0.5 and 5 eV, but rises to 47 μm² per μm³ by 5 eV. The sphere's plasmon needs ε₁ near −3.5 and a small ε₂.", "From 6.39 eV to 7.20 eV, ε₁ is negative for one polarisation and positive for another, and that is the widest of several such stretches. But to count as hyperbolic it has to be larger in size than ε₂ in both, and no such range is 0.05 eV wide. Within that stretch it comes nearest at 6.84 eV, where ε is 1.5 + 7.2i across c and −2.7 + 7.8i along c."]}, "run_times": {"this_property": ["r²SCAN single point with independent-particle optics (12 atoms, 250 k-points, 245 bands, k·p interpolation between the k-points): 9.7 min on 4 vCPUs (Intel Xeon)."]}}